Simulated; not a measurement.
{"formula": "PbUO4", "space_group": "Pbcm", "property": "point defect", "of": {"defect": "Sm on Pb's site"}, "method": {"name": "r²SCAN supercell at one k-point, searched from several starting structures in PBEsol, corrected for its size, and set against HSE06's band edges, with the 4f electrons of Sm held in the core, as many as Sm³⁺ has", "program": "VASP 6.6.1, with our DFT code for the band edges and the permittivity, and pydefect 0.10.1 for the correction", "known_error": "This sort of defect wasn't checked systematically, but donors' levels deeper than 0.1 eV were 0.4 eV from measured ones on average, and anion vacancies' 0.6 eV; any level at which the 4f shell of Sm gains or loses an electron is missing, and so is any charge that needs one; formation energies were 0.5 eV off for Schottky and Frenkel pairs, nearly all in halides, and a like calculation of neutral oxygen vacancies was 0.8 eV off."}, "notes": ["Charges from +1 to −1 were calculated, in a supercell of 48 atoms whose images lie 9.7 Å apart. There, at one mean-value k-point, away from Γ, VASP relaxed twelve defect structures with PBEsol, and then, with r²SCAN, the best at each charge that the defect held. A relaxation stops, often at its first step in the second functional, once it is predicted to gain under 4 meV more in the first or 8 meV in the second, and that gain is counted. One that runs out of steps may have up to 50 meV left. The size correction (after Kumagai and Oba) uses a static permittivity of 24 to 52 by axis.", "Each charge's spin was chosen at a k-point that splits degenerate levels, and in PBEsol unless another came close there, so a higher one may be the true one. Only the nearest neighbours are listed, so longer bonds may be left out. In such a compound of Pb, HSE06's gap may be too wide as well as too narrow, and the levels' depths err with it. The edges' error also passes into the formation energies of charged states, and of those with a shallow or localised carrier.", "The remaining notes are on the crystal's structure and ground state.", "Where empty 5f levels set the gap, that in r²SCAN can be far narrower than a hybrid functional's, and we haven't tested it against measurement.", "With spin–orbit coupling a gap in r²SCAN is usually too narrow, so it needn't be nearer the real one than the gap without."], "caution": "Some of these results are doubtful; see the notes after them.", "structure": {"cell": {"a": 5.586, "b": 7.98, "c": 8.248}, "sites": [["Pb", "4d", 0.4947, 0.2049, 0.25], ["U", "4a", 0, 0, 0], ["O", "4c", 0.8425, 0.25, 0], ["O", "4d", 0.1357, 0.0395, 0.25], ["O", "8e", 0.2963, 0.0863, 0.5782]], "relaxed_in": "r²SCAN", "starting_structure": "a calculated one from the Materials Project"}, "values": {"host_band_gap_eV": 3.14, "stable_charges": [1], "further_charges_may_be_stable": true, "transition_levels": [], "formation_energy_with_fermi_level_at_valence_band_top_eV": {"+1": -1.13}, "formation_energy_with_fermi_level_in_mid_gap_eV": 0.44, "growth_for_these_energies": {"favours_the_defect": "most", "chemical_potentials_from_elements_at_0_K_eV": {"Sm": -7.21, "Pb": -0.68}, "in_equilibrium_with": ["solid SmUO₄ (structure by analogy)"]}}, "ground_state": {"method": "r²SCAN", "program": "our DFT code", "energy_above_hull_meV_per_atom": 0, "magnetic_order": "none"}, "notes_on_the_results": {"notes": ["Aligned by the mean electrostatic potential, HSE06's valence-band top lies 0.54 eV below r²SCAN's, and its conduction-band bottom 0.92 eV above r²SCAN's, whose gap is 1.68 eV with the supercell's settings. These values leave out spin–orbit coupling, which narrows the ground state's gap by 0.31 eV. Unless it is said below, a deep level stays put while those edges move, so its depth changes by that edge's shift.", "At a charge of +1, it has 7 O at 2.35 to 2.76 Å, where Pb had 5 O at 2.40 to 2.86 Å. At a charge of −1, with two unpaired electrons and 88% of the atoms' spin on two U, it has 7 O at 2.37 to 2.65 Å, where Pb had 5 O at 2.40 to 2.86 Å.", "The following capture's numbers are only for information, and aren't settled, since the energy of one of its two charges isn't. At a charge of −1 the defect can capture a hole from the valence-band top, which frees 1.91 eV. The atoms then move, by 1.9 amu^½ Å in mass-weighted distance, and give 0.44 eV to phonons, so the emission peaks at 1.47 eV. Of that relaxation, 0.19 eV is the correction for the cell's size, mostly for the ions' polarisation beyond it. The motion and its forces are only those within the cell. By the forces that set off that motion, the phonons' mean energy is 80 meV, and so the Huang–Rhys factor is 5.5. That makes the band 0.44 eV wide at half its height in the cold, and 0.46 eV at 300 K. The two states' parabolas cross 1.2 eV up, which is the classical barrier to capture without light. Any error in HSE06's gap passes into these energies. This capture is at the level (0/−1), 1.91 eV above the valence-band top and 1.23 eV below the conduction-band bottom. That isn't among the levels above, since the state at a charge of 0 misses being stable by 0.03 eV where it comes nearest. In that state, with one unpaired electron and 87% of the atoms' spin on two U, it has 7 O at 2.36 to 2.72 Å, where Pb had 5 O at 2.40 to 2.86 Å.", "The 4f electrons of Sm are held in the core, so any band edge, level or trapping that they would bring is left out. Much of the conduction-band bottom lies on U, whose 5f levels r²SCAN misplaces, so the defect's levels are less sure than usual.", "At a charge of −1, but for the move of the conduction-band bottom to HSE06's, electrons are bound hardly more deeply than in the perfect crystal, if at all, and may lie on the host. So that charge isn't counted. Whether a charge more negative than +1 is stable isn't known, since that turns on an energy that this method can't give.", "These numbers aren't settled, and are only for information. With the Fermi level at the valence-band top, the formation energy came out at 0.83 eV at a charge of 0 and 2.75 eV at −1. Counted from the valence-band top, the runs put the level (+1/−1) at 1.94 eV.", "O₂ is taken as no richer than at 1000 K and 1 bar, and all else is at 0 K. With the Fermi level less than 1.13 eV above the valence-band top its energy is below zero, so it would form until it had pushed the Fermi level back."]}, "run_times": {"this_property": ["Our DFT code, r²SCAN single point (24 atoms, 24 k-points): 27 s on 4 vCPUs (AMD EPYC).", "Our DFT code, HSE06 single point (24 atoms, 36 k-points): 97 s on 16 vCPUs (AMD EPYC).", "Our DFT code, r²SCAN single point with band energies (24 atoms, 54 k-points, bands at 4 k-points): 12 s on 4 vCPUs (AMD EPYC).", "Our DFT code, r²SCAN DFPT Γ-point phonons, permittivity and Born charges with their ground state (24 atoms, 48 k-points, 192-point k-mesh for the field's response in a reduced basis): 17 min on 16 vCPUs (AMD EPYC).", "pydefect, finite-size charge corrections, 13 runs: 2 to 3 s each on 4 vCPUs, summing to 31 s.", "Its runs, timed or not, include those on the perfect crystal, and any on an element, but not those behind its hull of competing phases."]}}